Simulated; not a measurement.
{"formula": "Na3AlBr6", "space_group": "Cmc2_1", "property": "spin–orbit splittings at the band edges", "method": {"name": "r²SCAN with spin–orbit coupling", "program": "dft", "known_error": "In our tests on 11 semiconductors with no atom heavier than tellurium, r²SCAN's split-off energies were typically 5% under the measured ones (in Carrier and Wei, arXiv:cond-mat/0403409), while its gaps are usually too narrow, and its spin splittings have had only one test against measurement (Sakano et al., arXiv:1205.3005)."}, "notes": ["The bands, and so the gap, were made self-consistent with spin–orbit coupling, with no atom moved.", "Coordinates of k are in the reciprocal axes of the conventional cell.", "The remaining notes are on the crystal's structure and ground state.", "The gap of a halide in r²SCAN+rVV10 is typically 25 to 35% too narrow, by our tests."], "caution": "The crystal's structure or ground state is in some doubt; see the notes after the results.", "structure": {"cell": {"a": 11.686, "b": 14.802, "c": 6.959}, "sites": [["Na", "4a", 0, 0.0556, 0], ["Na", "8b", 0.2095, 0.4066, 0.1287], ["Al", "4a", 0, 0.2993, 0.7339], ["Br", "4a", 0, 0.3049, 0.4038], ["Br", "4a", 0, 0.4424, 0.8749], ["Br", "8b", 0.1567, 0.2249, 0.8631], ["Br", "8b", 0.1696, 0.0517, 0.2945]], "relaxed_in": "r²SCAN+rVV10", "starting_structure": "a calculated one from the Alexandria database"}, "values": {"r²SCAN_gap_without_the_coupling_eV": 3.83, "r²SCAN_gap_with_the_coupling_eV": 3.79, "valence_top_at": "near k = (0, 0.17, 0)", "conduction_bottom_at": "Γ", "valence_spin_splitting_meV": 6, "valence_spin_splitting_coefficient_α_eV_Å": "under 0.05", "conduction_spin_splitting_meV": 0, "conduction_spin_splitting_coefficient_α_eV_Å": "under 0.05"}, "ground_state": {"method": "r²SCAN+rVV10", "program": "dft", "energy_above_hull_meV_per_atom": 74, "magnetic_order": "none"}, "notes_on_the_results": {"notes": ["Without the coupling, neither edge is a threefold level that lies clear of the other bands, so no split-off energy is given.", "Spins at the valence edge: the band's two branches lie 6.1 meV apart. The edge lies 0.071 Å⁻¹ from Γ, where time reversal makes them meet, and 1.6 meV higher than the band there. Near Γ they have no splitting that is linear in k, or one with a coefficient under 0.05 eV Å. The fit gives about 0.043, which is too small to be resolved here.", "Spins at the conduction edge: the band's two branches lie within 1 meV of each other. Near Γ they have no splitting that is linear in k, or one with a coefficient under 0.05 eV Å. The fit gives about 0.007, which is too small to be resolved here.", "The remaining notes are on the crystal's structure and ground state.", "The crystal's relaxation moved far from the starting structure."]}, "run_times": {"this_property": ["r²SCAN single point, 2 runs (20 atoms): 7 s (16 k-points) and 15 s (72 k-points) on 4 vCPUs (AMD EPYC).", "r²SCAN single point with band energies (20 atoms, 16 k-points, bands at 46 k-points): 20 s on 16 vCPUs (Intel Xeon).", "r²SCAN single point with band energies (20 atoms, 16 k-points, bands at 4 k-points): 7 s on 4 vCPUs (AMD EPYC).", "r²SCAN+SOC single point with band energies (20 atoms, 16 k-points, with a search for the band edges over many further k-points): 95 s on 16 vCPUs (Intel Xeon).", "Together these used 33 vCPU-minutes."]}}